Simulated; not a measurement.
{"formula": "Li4Ce3Ge4", "space_group": "Immm", "property": "plasma frequency and Fermi velocity", "method": {"name": "r²SCAN", "program": "The DFT code and BoltzTraP2 26.3.1", "known_error": "In our tests on 28 metals, its plasma frequencies missed the measured ones by 13% in the median and were mostly too high, most of all in the magnets Fe and FeSn, at 1.7 and 2.6 times the measured."}, "notes": ["BoltzTraP2 interpolated the bands from 5820 irreducible k-points. The sums over the Fermi surface are at 300 K, without spin–orbit coupling. The plasma frequency is Drude's, unscreened. All electrons are taken to have one mean free path λ, which isn't calculated. Correlations that make electrons heavier are left out.", "These are the figures of the magnetic order that is given, and can change much with that order.", "Where Ce's 4f states lie at the Fermi level, their correlation can make the real velocity and plasma frequency far lower.", "The remaining notes are on the crystal's structure and ground state.", "r²SCAN leaves the 4f electron of trivalent Ce at the Fermi level, which can make an insulator a metal. A partly filled 4f shell has several states in r²SCAN, and a calculation can end in one that is up to 0.1 eV per atom above the lowest.", "r²SCAN can give a metal moments that are too large, or that the real one lacks, and can choose the wrong order."], "caution": "The crystal's structure or ground state is in some doubt; see the notes after the results.", "structure": {"cell": {"a": 4.458, "b": 6.872, "c": 14.715}, "sites": [["Li", "8l", 0, 0.3102, 0.3291], ["Ce", "2a", 0, 0, 0], ["Ce", "4j", 0.5, 0, 0.3672], ["Ge", "4h", 0, 0.1831, 0.5], ["Ge", "4i", 0, 0, 0.213]], "relaxed_in": "r²SCAN", "starting_structure": "a measured one from the Crystallography Open Database"}, "values": {"plasma_frequency_eV": 1.42, "rms_fermi_velocity_1e5_m_per_s": 1.73, "resistivity_times_mean_free_path_1e-16_ohm_m2": 51.3, "lowest_plasma_frequency_eV": 1.22, "highest_plasma_frequency_eV": 1.62, "resistivity_times_mean_free_path_along_best_axis_1e-16_ohm_m2": 37.5, "resistivity_times_mean_free_path_along_worst_axis_1e-16_ohm_m2": 80.6}, "ground_state": {"method": "r²SCAN", "program": "dft", "energy_above_hull_meV_per_atom": 0, "magnetic_order": "antiferromagnetic", "kind_of_order_is_decided_in_this_method": false}, "notes_on_the_results": {"notes": ["The plasma frequency is 1.62 eV along a, 1.38 along c and 1.22 along b, with a root mean square of 1.42. On their own k-mesh, these sums have 0.53 states per eV and atom at the Fermi level.", "The resistivity times λ is 37.5 × 10⁻¹⁶ Ω m² along a, 51.5 along c and 80.6 along b, with a harmonic mean of 51.3.", "The remaining notes are on the crystal's structure and ground state.", "The magnetic order is undecided, since the lowest states are too close to rank with confidence.", "The magnetic order is in doubt, since the runs that ranked the orders may have filled the orbitals differently.", "In its magnetic order, a distortion shifts atoms by up to 0.02 Å, which is averaged out in the structure that is given."]}, "run_times": {"this_property": ["r²SCAN single point with band energies, with its SCF unconverged, 19 runs (22 atoms, 216 k-points, spin-polarised): from 9.1 min (bands at 684 k-points) to 15 min (bands at 92 k-points) on 16 vCPUs (AMD EPYC), summing to 3.6 h.", "r²SCAN single point with band energies, 19 runs (22 atoms, 216 k-points, spin-polarised): from 41 min (bands at 92 k-points) to 59 min (bands at 647 k-points) on 32 vCPUs (AMD EPYC), summing to 15 h.", "BoltzTraP2, band interpolation and Boltzmann transport, 4 runs (22 atoms): from 4 s (16 bands, 92 irreducible k-points) to 19 s (17 bands, 2,052 irreducible k-points) on 4 vCPUs, summing to 35 s.", "BoltzTraP2, band interpolation and Boltzmann transport (22 atoms, 18 bands, 5,820 irreducible k-points): 77 s on 32 vCPUs (AMD EPYC).", "Together these used 541 vCPU-hours."]}}